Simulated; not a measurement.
{"formula": "K6BrCl5", "space_group": "C2/m", "property": "orbital make-up of the electronic states", "method": {"name": "r²SCAN+rVV10, with Löwdin's projections of the states", "program": "our DFT code", "known_error": "In our tests on 61 crystals, our DFT code and VASP agreed within 0.05 eV on a centre and 1 point on a share nine times in ten, but another choice of orbitals often changes a share by 10 to 60% of itself, and typically moves a centre by 0.1 eV, or by 0.3 for an early metal's d and 0.7 for a metal's p."}, "notes": ["Our DFT code projects the states on free atoms' orbitals, made orthogonal by Löwdin's method, and our own script averages over energy, so counts and shares are approximate.", "A shell's centre is the mean energy of the middle 80% of its filled states, over all its element's atoms, and its marks are the means around their 10% and 90% points. Its count includes its share of the bonds, so a formally empty shell has one too.", "Energies are from the valence-band top, and states are counted down to −17 eV. A shell may have gaps between its marks, so its centre is a mean and needn't be a level. Weight in a distant band can pull a mark far out, and the centre too.", "The shares of the highest filled and the lowest empty state are means over any states that are degenerate with them. Those within 0.3 eV can differ, since a flatter band nearby can outweigh that state.", "These states are calculated without spin–orbit coupling, which would split Br 4p.", "The remaining notes are on the crystal's structure and ground state.", "The gap of a halide in r²SCAN+rVV10 is typically 25 to 35% too narrow, by our tests."], "caution": "Some of these results are doubtful; see the notes after them.", "values": {"filled_shells": {"K 3p": {"electrons_per_atom": 6.0, "centre_eV": -11.03, "lower_mark_eV": -11.1, "upper_mark_eV": -10.9}, "Br 4p": {"electrons_per_atom": 5.8, "centre_eV": -0.2, "lower_mark_eV": -0.8, "upper_mark_eV": -0.1}, "Cl 3p": {"electrons_per_atom": 5.8, "centre_eV": -0.64, "lower_mark_eV": -1.0, "upper_mark_eV": -0.4}}, "shares_within_0.3_eV_of_the_valence_band_top_percent": {"Br 4p": 76, "Cl 3p": 22, "the rest": 2}, "shares_within_0.3_eV_of_the_conduction_band_bottom_percent": {"Cl 3p": 1, "the rest": 98}, "shares_of_the_highest_filled_state_percent": {"Br 4p": 63, "Cl 3p": 36, "the rest": 1}, "shares_of_the_lowest_empty_state_percent": {"the rest": 100}}, "structure": {"cell": {"a": 7.701, "b": 13.336, "c": 7.697, "beta": 109.48}, "sites": [["K", "4i", 0.2565, 0, 0.7455], ["K", "8j", 0.2446, 0.3293, 0.7461], ["Br", "2a", 0, 0, 0], ["Cl", "2d", 0, 0.5, 0.5], ["Cl", "4g", 0, 0.3333, 0], ["Cl", "4h", 0, 0.1648, 0.5]], "relaxed_in": "r²SCAN+rVV10", "starting_structure": "a calculated one from the Alexandria database"}, "ground_state": {"method": "r²SCAN+rVV10", "program": "our DFT code", "energy_above_hull_meV_per_atom": 3, "magnetic_order": "none"}, "notes_on_the_results": {"notes": ["The highest energy at which K 3p holds most of the states is −10.74 eV, and the next band begins 9.45 eV above that.", "The rest of the states lies in shells that aren't named, such as most elements' outer s, or in no orbital, as between the atoms. At the conduction-band bottom it is so large that the named shells are a poor description. Most metals' empty p shells aren't projected on, so their neighbours' counts and shares take in part of that weight."]}, "run_times": {"this_property": ["Our DFT code, r²SCAN+rVV10 single point with density of states (12 atoms, 4×4×4 k-mesh, 648-point k-mesh for the density of states): 28 s on 16 vCPUs (AMD EPYC)."]}}